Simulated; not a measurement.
{"formula": "Ag2CdSnS4", "space_group": "Pc", "property": "point defect", "of": {"defect": "In on Cd's site"}, "method": {"name": "HSE06 supercell at one k-point, with the atoms held where r²SCAN+rVV10 left them after a search in PBEsol, and corrected for its size", "program": "VASP 6.6.1, with our DFT code for the band gap and the permittivities, and pydefect 0.10.1 for the correction"}, "notes": ["Charges from +1 to −3 were calculated, in a supercell of 48 atoms whose images lie 9.7 Å apart. There, at one mean-value k-point, away from Γ, VASP relaxed 21 defect structures with PBEsol, and then, with r²SCAN+rVV10, the best at each charge that the defect held. A relaxation stops, often at its first step in the second functional, once it is predicted to gain under 4 meV more in the first or 8 meV in the second, and that gain is counted. One that runs out of steps may have up to 50 meV left. The size correction (after Kumagai and Oba) uses a static permittivity of 9.1 to 9.5 by axis.", "Only the nearest neighbours are listed, so longer bonds may be left out.", "A shallow level's depth isn't the hybrid's own, since the model takes its mass and permittivity from the study in r²SCAN.", "The remaining notes are on the crystal's structure and ground state.", "r²SCAN+rVV10 puts Cu's and Ag's filled d levels too high, so such a compound's gap is typically 0.6 to 1.1 eV too narrow, and can close."], "caution": "Some of these results are doubtful; see the notes after them.", "values": {"host_band_gap_eV": 1.58, "stable_charges": [1, 0], "transition_levels": [{"charges": "+1/0", "above_valence_band_eV": 1.56, "below_conduction_band_eV": 0.02, "kind": "shallow donor"}]}, "structure": {"cell": {"a": 6.73, "b": 7.037, "c": 10.608, "beta": 129.5}, "sites": [["Ag", "2a", 0, 0.1566, 0], ["Ag", "2a", 0.2629, 0.3293, 0.7515], ["Cd", "2a", 0.7474, 0.324, 0.2448], ["Sn", "2a", 0.4981, 0.1742, 0.4981], ["S", "2a", 0.1353, 0.3306, 0.2552], ["S", "2a", 0.3736, 0.1474, 0.9961], ["S", "2a", 0.6271, 0.3324, 0.7421], ["S", "2a", 0.8579, 0.1781, 0.5]], "relaxed_in": "r²SCAN+rVV10", "starting_structure": "a calculated one from the Open Quantum Materials Database"}, "ground_state": {"method": "r²SCAN+rVV10", "program": "our DFT code", "energy_above_hull_meV_per_atom": 6, "magnetic_order": "none"}, "notes_on_the_results": {"notes": ["VASP then ran HSE06 on four of the defect's structures and on the perfect cell, with the atoms held. Those are the states that were stable in r²SCAN or might become so, and the hybrid hasn't tested any other charge. The valence-band top is the perfect cell's highest level, moved by r²SCAN's step from its k-point to the true top, and the gap of 1.6 eV is HSE06's by our DFT code. These values leave out spin–orbit coupling, which narrows the ground state's gap by 0.02 eV.", "As the Fermi level rises through the gap, the defect's charge goes from +1 to 0. (+1/0) is shallow: no deeper state of its electron was found, and a hydrogen-like model with a calculated band mass of 0.15 free-electron masses binds it by roughly 0.024 eV. No negative state was found to be stable in the gap (though the crossing (+1/−1) lies only 0.35 eV inside the conduction band).", "Counting from the valence-band top, the study from r²SCAN+rVV10's energies, in the same gap, has (+1/0) shallow, about 0.024 eV from the conduction-band bottom by a hydrogen-like model.", "At a charge of +1, it has 4 S at 2.48 Å, where Cd had 4 S at 2.53 Å.", "At a charge of −3 at least one starting structure didn't settle, or rearranged the whole cell, and is left out."], "on_the_method": {"known_error": "Twenty donors' levels were 0.13 eV from measured ones on average, but the eight deeper than 0.1 eV were 0.3 off and the worst 1.2."}}, "run_times": {"this_property": ["Our DFT code, r²SCAN single point (16 atoms, 36 k-points): 19 s on 4 vCPUs (AMD EPYC).", "Our DFT code, r²SCAN single point (16 atoms, 96 k-points): 12 s on 16 vCPUs (AMD EPYC).", "Our DFT code, r²SCAN single point with band energies (16 atoms, 72 k-points, bands at 127 k-points): 30 s on 16 vCPUs (AMD EPYC).", "Our DFT code, r²SCAN single point with band energies, 2 runs (16 atoms): 30 s (54 k-points, bands at 4 k-points) and 36 s (72 k-points, bands at 5 k-points) on 4 vCPUs (AMD EPYC).", "Our DFT code, HSE06 single point (16 atoms, 54 k-points): 2.7 min on 32 vCPUs (AMD EPYC).", "Our DFT code, r²SCAN DFPT Γ-point phonons, permittivity and Born charges with their ground state (16 atoms, 72 k-points, 294-point k-mesh for the density and further k-points of its own for the field's response): 7.8 min on 16 vCPUs (AMD EPYC).", "pydefect, finite-size charge corrections, 32 runs: 2 to 3 s each on 4 vCPUs (AMD EPYC), summing to 70 s.", "Its runs, timed or not, include those on the perfect crystal, and the semilocal search for the defect's structures."]}}